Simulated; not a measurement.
{"material": "amorphous Hf₀.₇Ga₀.₃O₁.₈₅ on monolayer MoS₂", "family": "amorphous insulators on monolayer channels", "design": {"channel": "MoS2", "host": "Hf", "guest": "Ga", "share": 0.3, "nitrogen": 0}, "what": "one cell of amorphous Hf₀.₇Ga₀.₃O₁.₈₅", "formula": "Ga12Hf28O74", "method": "Quenched from the melt with the learned potential PET-MAD, which also gave the vibrations, and relaxed with its cell in r²SCAN (our DFT code). The gap with vibrations is from one snapshot, so its difference from the gap at rest is noisy. A gap is at Γ. It passes over one filled level for every 20 anions, and up to as many empty ones that are spread over fewer than ten atoms. The optical permittivity is from r²SCAN in VASP.", "check_against_measurements": {"summary": "This method failed its check, against 20 barriers for holes by photoemission on MoS₂ and WS₂ of one or more layers. A change of insulator was 1.31 eV off (root mean square), where 0.5 was allowed and predicting no change gives 1.28. The values were 1.0 eV off, and the worst, one each of TiO₂ and ZnO, 2.5 eV. Three changes of channel on silica were 0.95 eV off, against 0.57. Six conduction edges by internal photoemission were from 0.4 eV too low to 1.4 eV too high. These figures are from before hydrogen was tethered to the anions in the melt. The channel's gap, which the barrier for electrons subtracts, is unchecked, as are the density, the permittivity and the bonds.", "properties": {}}, "caveats": ["By our own rule, a cell is partly crystallised if its cations' strongest Bragg peak is over half a perfect crystal's. Glassy ones have 0.15 to 0.4 of it, and some lie between.", "The hybrid's gaps of these glasses can miss those of real films by about 2 eV either way. Silica's is 9.9 eV against a measured 8.9 (Afanas'ev and Stesmans, 2000)."], "quench_ps": 13.8, "partly_crystallised": false, "density_g_cm3": 7.295, "optical_permittivity_zz": 3.562, "gap_ev": {"r2scan": 4.133, "hse06": 5.204, "dielectric_dependent_pbe0": 6.25, "dielectric_dependent_pbe0_with_vibrations": 5.976}, "cations": {"Ga": {"anions_around": 4.25, "median_bond_angstrom": 1.871}, "Hf": {"anions_around": 6.286, "median_bond_angstrom": 2.099}}, "largest_force_left_ev_angstrom": 0.022, "structure_from_learned_potential": {"lattice_angstrom": [[11.724, 0.0, 0.0], [0.0, 11.724, 0.0], [0.0, 0.0, 11.724]], "sites_fractional": [["O", 0.5322, 0.8162, 0.3028], ["Ga", 0.7013, 0.7971, 0.0513], ["O", 0.4064, 0.7161, 0.0128], ["O", 0.206, 0.1232, 0.8418], ["Hf", 0.6875, 0.8322, 0.3622], ["O", 0.6582, 0.6385, 0.0825], ["Hf", 0.6426, 0.99, 0.891], ["O", 0.0385, 0.7001, 0.3282], ["Hf", 0.0217, 0.6373, 0.9985], ["O", 0.1255, 0.1647, 0.5059], ["O", 0.7575, 0.8521, 0.1839], ["Hf", 0.2895, 0.5273, 0.5242], ["O", 0.9958, 0.0558, 0.7379], ["Hf", 0.1869, 0.6251, 0.2621], ["O", 0.5452, 0.2223, 0.3672], ["O", 0.7602, 0.6779, 0.314], ["Hf", 0.8469, 0.4037, 0.5933], ["Hf", 0.7387, 0.1907, 0.7342], ["O", 0.882, 0.4993, 0.2995], ["Hf", 0.8765, 0.3225, 0.3231], ["O", 0.6737, 0.4449, 0.2364], ["O", 0.3174, 0.3805, 0.4133], ["O", 0.6715, 0.7743, 0.5172], ["O", 0.1713, 0.7198, 0.9753], ["O", 0.6853, 0.063, 0.0357], ["Hf", 0.2007, 0.7285, 0.7994], ["O", 0.7153, 0.0099, 0.3872], ["O", 0.0543, 0.3124, 0.2775], ["Hf", 0.5293, 0.2916, 0.9448], ["O", 0.404, 0.1889, 0.9753], ["O", 0.571, 0.8558, 0.9906], ["Hf", 0.8801, 0.0313, 0.3275], ["O", 0.6, 0.8441, 0.7577], ["O", 0.5386, 0.5788, 0.3858], ["O", 0.1412, 0.5109, 0.3964], ["O", 0.8992, 0.0679, 0.1603], ["O", 0.7486, 0.364, 0.4467], ["Ga", 0.7004, 0.7662, 0.6687], ["Hf", 0.7012, 0.5378, 0.3849], ["O", 0.2829, 0.4431, 0.8211], ["O", 0.2948, 0.8671, 0.8701], ["Hf", 0.3218, 0.0457, 0.9289], ["Hf", 0.047, 0.1567, 0.8746], ["O", 0.9765, 0.3844, 0.4706], ["Ga", 0.6057, 0.2988, 0.2293], ["Ga", 0.2767, 0.802, 0.0599], ["Hf", 0.134, 0.4497, 0.739], ["O", 0.849, 0.8187, 0.6884], ["O", 0.7758, 0.3808, 0.7542], ["O", 0.3508, 0.5577, 0.212], ["O", 0.2314, 0.3615, 0.0961], ["Ga", 0.6807, 0.5157, 0.8197], ["O", 0.4302, 0.5044, 0.6098], ["O", 0.5543, 0.4078, 0.8104], ["Hf", 0.7925, 0.1788, 0.0772], ["Ga", 0.1813, 0.0533, 0.3936], ["O", 0.761, 0.4701, 0.9506], ["O", 0.8846, 0.6454, 0.1113], ["O", 0.9467, 0.9742, 0.5029], ["Ga", 0.8868, 0.3772, 0.884], ["Ga", 0.3953, 0.2623, 0.3454], ["O", 0.743, 0.2079, 0.2692], ["Hf", 0.9767, 0.5663, 0.4326], ["Hf", 0.1527, 0.3207, 0.4257], ["O", 0.1844, 0.9158, 0.4633], ["O", 0.3702, 0.688, 0.7687], ["O", 0.8188, 0.5587, 0.5138], ["O", 0.2741, 0.765, 0.2135], ["O", 0.9028, 0.1728, 0.4187], ["O", 0.669, 0.1705, 0.5862], ["O", 0.6116, 0.1773, 0.8463], ["O", 0.0013, 0.9992, 0.9486], ["Hf", 0.789, 0.5055, 0.1173], ["Ga", 0.8932, 0.7673, 0.2136], ["O", 0.2037, 0.601, 0.6542], ["O", 0.0658, 0.8109, 0.7413], ["O", 0.556, 0.6212, 0.8606], ["O", 0.4474, 0.317, 0.2069], ["O", 0.9269, 0.7299, 0.8871], ["Hf", 0.9831, 0.1162, 0.5802], ["O", 0.9763, 0.4619, 0.9904], ["Ga", 0.5199, 0.6065, 0.0165], ["Ga", 0.6727, 0.1586, 0.433], ["O", 0.891, 0.8567, 0.3478], ["Hf", 0.0599, 0.9907, 0.1112], ["O", 0.0339, 0.325, 0.8166], ["Hf", 0.0366, 0.837, 0.452], ["O", 0.4678, 0.9893, 0.8586], ["O", 0.8845, 0.2386, 0.6408], ["O", 0.2347, 0.9639, 0.0655], ["O", 0.1028, 0.5503, 0.1404], ["Hf", 0.91, 0.9067, 0.8262], ["O", 0.4665, 0.4569, 0.015], ["O", 0.014, 0.8308, 0.125], ["Hf", 0.9427, 0.6718, 0.7192], ["O", 0.1833, 0.3881, 0.5867], ["O", 0.7586, 0.6216, 0.7302], ["O", 0.7777, 0.8763, 0.9329], ["O", 0.871, 0.3404, 0.1423], ["Hf", 0.4333, 0.682, 0.3084], ["O", 0.7768, 0.0314, 0.7803], ["O", 0.0641, 0.1954, 0.0449], ["Ga", 0.3633, 0.4252, 0.1305], ["O", 0.0012, 0.7006, 0.5465], ["O", 0.0797, 0.594, 0.8301], ["Hf", 0.4646, 0.8062, 0.859], ["O", 0.6437, 0.2829, 0.0726], ["O", 0.2653, 0.1759, 0.3445], ["O", 0.0655, 0.016, 0.2903], ["Hf", 0.0701, 0.3565, 0.1093], ["O", 0.3057, 0.6628, 0.4167], ["O", 0.8547, 0.2228, 0.9165], ["Hf", 0.4227, 0.5202, 0.7732], ["O", 0.9701, 0.5017, 0.6668]]}, "structure_after_r2scan": {"lattice_angstrom": [[11.805, 0.102, -0.016], [0.102, 11.405, -0.0], [-0.016, -0.0, 11.868]], "sites_fractional": [["O", 0.526, 0.8233, 0.3113], ["Ga", 0.6969, 0.7999, 0.0537], ["O", 0.4008, 0.7202, 0.0087], ["O", 0.2077, 0.1288, 0.8397], ["Hf", 0.6824, 0.8365, 0.3647], ["O", 0.651, 0.6387, 0.0863], ["Hf", 0.641, 0.9912, 0.891], ["O", 0.0383, 0.6996, 0.3248], ["Hf", 0.024, 0.6388, 0.9968], ["O", 0.1267, 0.1602, 0.5047], ["O", 0.7527, 0.8575, 0.1841], ["Hf", 0.2908, 0.5253, 0.525], ["O", 0.9966, 0.0557, 0.7379], ["Hf", 0.1866, 0.6234, 0.2637], ["O", 0.5508, 0.2219, 0.368], ["O", 0.7378, 0.6744, 0.3119], ["Hf", 0.8503, 0.4028, 0.595], ["Hf", 0.7388, 0.1948, 0.7405], ["O", 0.8771, 0.5016, 0.3011], ["Hf", 0.8798, 0.3214, 0.319], ["O", 0.6725, 0.4405, 0.2434], ["O", 0.3188, 0.3787, 0.4111], ["O", 0.6707, 0.777, 0.5178], ["O", 0.1722, 0.7227, 0.9717], ["O", 0.6872, 0.0641, 0.0354], ["Hf", 0.2017, 0.7318, 0.7972], ["O", 0.7145, 0.0212, 0.3973], ["O", 0.055, 0.3122, 0.2768], ["Hf", 0.5308, 0.2926, 0.9495], ["O", 0.4051, 0.1921, 0.9783], ["O", 0.5676, 0.8555, 0.9881], ["Hf", 0.8708, 0.0361, 0.3247], ["O", 0.5996, 0.8462, 0.757], ["O", 0.5285, 0.5755, 0.3945], ["O", 0.1401, 0.5092, 0.3962], ["O", 0.9034, 0.066, 0.1586], ["O", 0.7479, 0.344, 0.449], ["Ga", 0.7015, 0.7685, 0.6677], ["Hf", 0.6908, 0.5354, 0.3892], ["O", 0.2878, 0.4371, 0.816], ["O", 0.2933, 0.8737, 0.8593], ["Hf", 0.3214, 0.0491, 0.9285], ["Hf", 0.0484, 0.154, 0.8728], ["O", 0.9762, 0.3833, 0.47], ["Ga", 0.6094, 0.2906, 0.2297], ["Ga", 0.2734, 0.8012, 0.0634], ["Hf", 0.1384, 0.4469, 0.7366], ["O", 0.848, 0.8211, 0.6894], ["O", 0.7828, 0.3816, 0.7571], ["O", 0.354, 0.5577, 0.214], ["O", 0.2339, 0.3561, 0.1054], ["Ga", 0.6846, 0.5196, 0.8248], ["O", 0.43, 0.4991, 0.6112], ["O", 0.5608, 0.4075, 0.8147], ["Hf", 0.7953, 0.179, 0.0754], ["Ga", 0.1828, 0.0481, 0.3922], ["O", 0.7698, 0.4768, 0.9536], ["O", 0.8832, 0.6469, 0.1106], ["O", 0.9397, 0.9703, 0.5022], ["Ga", 0.8921, 0.3803, 0.886], ["Ga", 0.3989, 0.2576, 0.344], ["O", 0.7546, 0.2025, 0.2566], ["Hf", 0.974, 0.5651, 0.4306], ["Hf", 0.1549, 0.3181, 0.4239], ["O", 0.1828, 0.9108, 0.4675], ["O", 0.3709, 0.6866, 0.767], ["O", 0.8135, 0.5534, 0.5102], ["O", 0.2709, 0.7677, 0.2154], ["O", 0.9143, 0.1726, 0.4138], ["O", 0.6532, 0.1763, 0.6037], ["O", 0.6139, 0.1771, 0.8514], ["O", 0.0024, 0.9957, 0.9485], ["Hf", 0.7819, 0.5101, 0.1242], ["Ga", 0.8945, 0.7785, 0.2033], ["O", 0.203, 0.6023, 0.652], ["O", 0.064, 0.8121, 0.7394], ["O", 0.5557, 0.6238, 0.8638], ["O", 0.4514, 0.3094, 0.2061], ["O", 0.9275, 0.7275, 0.8842], ["Hf", 0.9855, 0.1105, 0.5786], ["O", 0.9913, 0.459, 0.9837], ["Ga", 0.5155, 0.61, 0.0168], ["Ga", 0.6735, 0.1765, 0.4542], ["O", 0.885, 0.8553, 0.3427], ["Hf", 0.0623, 0.9968, 0.1109], ["O", 0.0334, 0.3225, 0.8079], ["Hf", 0.0353, 0.8382, 0.4434], ["O", 0.467, 0.9945, 0.8579], ["O", 0.8755, 0.2295, 0.6314], ["O", 0.2357, 0.9661, 0.0631], ["O", 0.1043, 0.551, 0.1405], ["Hf", 0.9069, 0.9064, 0.8298], ["O", 0.4628, 0.4577, 0.0157], ["O", 0.0172, 0.8292, 0.1177], ["Hf", 0.9478, 0.6739, 0.7147], ["O", 0.1856, 0.3852, 0.5839], ["O", 0.7587, 0.6199, 0.7274], ["O", 0.7757, 0.8726, 0.9358], ["O", 0.8755, 0.3468, 0.139], ["Hf", 0.4292, 0.6853, 0.314], ["O", 0.7769, 0.0309, 0.7846], ["O", 0.0696, 0.1898, 0.045], ["Ga", 0.3654, 0.4216, 0.1326], ["O", 0.9951, 0.703, 0.541], ["O", 0.0844, 0.5934, 0.8279], ["Hf", 0.4632, 0.8088, 0.855], ["O", 0.6476, 0.2903, 0.0732], ["O", 0.2681, 0.1712, 0.3448], ["O", 0.0662, 0.0041, 0.2919], ["Hf", 0.0733, 0.3569, 0.1106], ["O", 0.3009, 0.6639, 0.4171], ["O", 0.8607, 0.2224, 0.9176], ["Hf", 0.4254, 0.5166, 0.7723], ["O", 0.9741, 0.5012, 0.6615]]}, "run_times": ["r²SCAN and HSE06 on the channel in our DFT code, 2 runs (3 to 12 atoms): 8 to 30 s each on 16 vCPUs (AMD EPYC, Intel Xeon).", "melt, quench and vibrations of the glass with PET-MAD, 6 runs (114 atoms): 1,248 to 3,515 s each on 4 vCPUs (AMD EPYC, Intel Xeon).", "r²SCAN relaxation of the glass in our DFT code, 6 runs (114 atoms): 141 to 385 s each on 16 vCPUs (AMD EPYC).", "levels of the glass in our DFT code, once with HSE06 and twice with dielectric-dependent PBE0, 6 runs (114 atoms): 635 to 1,113 s each on 16 vCPUs (AMD EPYC, Intel Xeon).", "melt and quench of the film with PET-MAD, 16 runs (126 atoms): 1,435 to 2,856 s each on 4 vCPUs (AMD EPYC, Intel Xeon).", "relaxation of the sheet on the film with PET-MAD and D3, 16 runs (162 atoms): 470 to 765 s each on 4 vCPUs (AMD EPYC).", "r²SCAN+rVV10 relaxation of the stack in our DFT code, 16 runs (162 atoms): 79 to 251 s each on 16 vCPUs (AMD EPYC, Intel Xeon)."]}